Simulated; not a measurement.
{"material": "amorphous Ge₂₃S₇₇", "family": "selector and phase-change alloys", "design": {"base": "S", "second": "Ge", "second_percent": 23, "third": null, "third_percent": 0, "fourth": null, "fourth_percent": 0}, "nominal_atomic_percent": {"Ge": 23.0, "S": 77.0}, "method": "One cell of this glass, which learned potentials quenched from the melt and DFT then relaxed. One cell's values scatter about the glass's. The melts were cooled under a load, which was chosen to bring six trial glasses near their measured densities. So fast a quench leaves more disorder than a real glass has, and the composition may really crystallise or unmix. VASP then calculated the cells in r²SCAN+rVV10 at one k-point, without spin. A cell counts as relaxed if no force is over 0.15 eV/Å. A learned potential proposes how the ions follow a strain or a field, and directions in which it slides are pinned. That can leave one cell's modulus a fifth too high. The moduli are Voigt's averages, an upper bound. Neighbours are counted within 0.4 Å of the sum of their covalent radii but not across four-membered rings, and their means are over the atoms. The mean bond length averages each kind of bond's median. The formation energy is from the elements' crystals and molecules, whose runs had their own cutoff and k-meshes, with no correction. The electrons' responses are plain r²SCAN's. The spectrum is of independent electrons on a finer mesh, with the empty bands raised by HSE06's shift. Tauc's line is fitted where α is 100,000 to 400,000 per cm. The index is at 1550 nm, from that spectrum alone. The index leaves out the defects' absorption, below the Tauc gap or under 0.25 eV in r²SCAN. A nearly gapless cell's index can be a fifth from the others'.", "check_against_measurements": {"summary": "Against measurements on chalcogenide films and glasses, this method's mean error, and its root-mean-square error in a change, were: density 3% low and 4% (32 cases, and 1 with no value); Young's modulus 14% low and 20% (32 cases); index 7% high and 11% (18 cases); dielectric constant κ 4% high and 24% (8 cases, and 2 with no value); Tauc gap 22% low and 29% (27 cases). Over amorphous materials of all sorts, they were 1% high and 2% for 50 bond lengths, and 1% high and 13% for 53 coordination numbers. Between like materials the Tauc gap did no better than predicting no change. There were too few cases to judge dielectric constant κ. No formation energy or thermal conductivity was compared.", "properties": {"density": {"bar": "met", "least_change_taken_as_resolved": "10%"}, "Young's modulus": {"bar": "missed, with an error in a change of 20%, against a bar of 13% and 44% for predicting no change", "least_change_taken_as_resolved": "22%"}, "refractive index": {"bar": "missed, with an error in a change of 11%, against a bar of 3.5% and 22% for predicting no change", "least_change_taken_as_resolved": "13%"}, "mean bond length": {"bar": "missed, with an error in a change of 2.7% among films, against a bar of 2% and 22% for predicting no change", "least_change_taken_as_resolved": "4%"}, "mean coordination number": {"bar": "missed, with an error in a change of 13% (15% among films), against a bar of 10% and 69% for predicting no change", "least_change_taken_as_resolved": "17%"}}, "failed": {"Tauc gap, between like materials": "an error in a change of 29%, against a bar of 9% and 24% for predicting no change"}}, "atoms_in_the_cell": {"Ge": 23, "S": 77}, "density_g_per_cm3": 2.488, "youngs_modulus_gpa": 13.048, "mean_coordination": 2.46, "mean_bond_length_angstrom": 2.192, "formation_energy_ev_per_atom": -0.168, "static_dielectric_constant": 5.75, "refractive_index": 2.07, "tauc_gap_ev": 2.483, "bulk_modulus_gpa": 10.019, "shear_modulus_gpa": 5.085, "electronic_dielectric_constant": 4.363, "hse06_gap_between_levels_at_gamma_ev": 2.476, "failures": [], "structure_from_the_learned_potential": {"cubic_cell_side_angstrom": 14.182, "positions_angstrom": {"Ge": [[6.138, 4.531, 5.529], [6.889, 11.897, 3.37], [12.366, 4.773, 3.428], [9.358, 10.986, 10.434], [1.167, 10.446, 5.833], [0.119, 13.694, 2.175], [5.647, 4.665, 2.625], [10.985, 13.83, 9.473], [6.961, 9.9, 1.233], [9.131, 2.442, 10.819], [4.425, 8.047, 13.434], [11.413, 4.91, 9.942], [8.491, 4.493, 8.144], [3.045, 7.762, 6.23], [12.612, 9.094, 7.318], [13.931, 6.018, 6.155], [14.073, 12.347, 8.373], [9.384, 13.667, 12.475], [2.489, 0.11, 9.81], [10.132, 10.695, 13.849], [0.616, 5.801, 11.094], [2.432, 3.152, 11.552], [9.559, 7.835, 8.783]], "S": [[10.996, 10.353, 11.815], [1.608, 0.108, 3.735], [6.16, 11.986, 1.247], [7.824, 9.872, 3.301], [5.013, 6.032, 12.621], [0.335, 0.857, 0.338], [2.124, 1.754, 0.712], [0.334, 11.459, 1.787], [4.934, 7.231, 7.296], [10.844, 12.218, 5.233], [2.252, 10.018, 3.909], [8.389, 9.296, 13.839], [10.242, 4.195, 3.749], [10.859, 3.569, 11.632], [13.975, 7.771, 11.809], [1.186, 1.375, 11.086], [13.214, 10.393, 9.039], [8.13, 9.29, 9.721], [7.806, 3.303, 6.377], [7.031, 3.881, 1.035], [13.597, 4.496, 9.715], [4.295, 2.49, 12.623], [5.131, 12.98, 8.737], [9.806, 12.817, 0.304], [0.872, 12.568, 6.38], [1.227, 4.525, 12.816], [3.55, 14.113, 2.926], [4.592, 13.831, 10.526], [11.716, 9.8, 0.974], [10.159, 11.956, 8.608], [13.571, 3.794, 6.329], [10.438, 8.827, 6.986], [13.29, 9.725, 5.323], [3.934, 5.155, 1.233], [12.911, 4.919, 1.253], [8.321, 13.633, 3.636], [2.833, 0.898, 7.66], [6.074, 0.322, 7.752], [2.327, 8.788, 13.784], [1.492, 8.911, 11.888], [9.409, 1.14, 9.027], [7.949, 6.618, 7.846], [10.006, 2.862, 2.118], [7.926, 12.368, 11.403], [2.252, 4.778, 2.348], [4.737, 13.951, 4.557], [13.478, 7.155, 7.999], [10.695, 4.289, 7.945], [4.592, 1.832, 7.913], [2.906, 4.222, 9.627], [10.757, 6.998, 10.473], [11.362, 12.481, 3.346], [1.264, 6.525, 2.626], [7.543, 3.818, 10.062], [12.365, 0.126, 3.134], [6.164, 7.127, 11.25], [12.549, 6.685, 4.524], [12.846, 0.056, 8.324], [2.157, 9.359, 7.487], [11.443, 13.891, 11.629], [8.051, 2.443, 2.134], [3.874, 8.887, 4.491], [5.254, 11.983, 4.901], [5.373, 8.328, 1.265], [3.61, 0.898, 13.716], [2.541, 6.211, 10.034], [1.959, 5.881, 5.818], [13.369, 10.848, 0.227], [14.023, 6.656, 1.138], [9.043, 13.455, 5.492], [8.338, 1.44, 12.66], [5.302, 9.0, 11.616], [13.889, 3.381, 4.34], [5.032, 3.16, 4.158], [4.946, 5.198, 7.333], [6.534, 6.162, 4.051], [1.471, 12.319, 9.945]]}}, "structure_relaxed_by_dft": {"cubic_cell_side_angstrom": 14.031, "positions_angstrom": {"Ge": [[6.041, 4.516, 5.436], [6.819, 11.824, 3.383], [12.183, 4.538, 3.475], [9.226, 10.849, 10.34], [1.192, 10.395, 5.671], [0.122, 13.602, 2.197], [5.567, 4.722, 2.519], [10.852, 13.712, 9.397], [6.872, 9.801, 1.27], [8.989, 2.446, 10.751], [4.417, 7.931, 13.288], [11.312, 4.818, 9.778], [8.39, 4.392, 8.012], [3.048, 7.741, 6.186], [12.512, 9.013, 7.156], [13.794, 5.912, 6.109], [13.903, 12.254, 8.242], [9.253, 13.529, 12.395], [2.509, 0.103, 9.684], [10.016, 10.557, 13.749], [0.618, 5.786, 10.929], [2.47, 3.162, 11.386], [9.458, 7.752, 8.591]], "S": [[10.884, 10.229, 11.708], [1.65, 0.211, 3.706], [6.066, 11.889, 1.257], [7.794, 9.811, 3.315], [5.038, 5.945, 12.44], [0.335, 0.856, 0.327], [2.107, 1.779, 0.707], [0.331, 11.359, 1.882], [4.918, 7.212, 7.294], [10.789, 12.019, 5.225], [2.322, 9.89, 3.775], [8.278, 9.159, 13.709], [10.214, 3.612, 3.962], [10.777, 3.515, 11.515], [13.779, 7.729, 11.657], [1.206, 1.388, 10.951], [13.059, 10.296, 8.906], [7.999, 9.174, 9.55], [7.628, 3.176, 6.296], [7.007, 3.935, 0.972], [13.491, 4.402, 9.566], [4.314, 2.529, 12.518], [5.161, 12.854, 8.658], [9.686, 12.676, 0.377], [0.758, 12.514, 6.209], [1.25, 4.52, 12.668], [3.573, 0.061, 2.873], [4.576, 13.639, 10.466], [11.618, 9.646, 1.008], [10.034, 11.835, 8.521], [13.582, 3.667, 6.308], [10.328, 8.804, 6.823], [13.203, 9.566, 5.136], [3.837, 5.147, 1.12], [12.62, 4.692, 1.268], [8.235, 13.561, 3.748], [2.775, 0.904, 7.557], [6.031, 0.395, 7.683], [2.299, 8.623, 13.631], [1.461, 8.846, 11.752], [9.196, 1.102, 8.984], [7.911, 6.51, 7.583], [9.822, 2.532, 2.196], [7.791, 12.227, 11.324], [2.188, 4.761, 2.292], [4.744, 13.914, 4.505], [13.349, 7.096, 7.93], [10.595, 4.116, 7.805], [4.525, 1.867, 7.866], [2.834, 4.225, 9.424], [10.601, 6.891, 10.306], [11.226, 12.336, 3.338], [1.103, 6.45, 2.529], [7.443, 3.871, 9.988], [12.201, 0.159, 3.13], [6.279, 7.113, 11.184], [12.277, 6.476, 4.556], [12.689, 0.132, 8.231], [2.119, 9.358, 7.393], [11.318, 13.739, 11.556], [7.835, 2.383, 2.08], [3.944, 8.841, 4.459], [5.168, 11.923, 4.897], [5.282, 8.233, 1.323], [3.6, 0.912, 13.547], [2.527, 6.215, 9.852], [1.963, 5.908, 5.617], [13.291, 10.645, 0.297], [13.651, 6.467, 1.095], [8.929, 13.179, 5.577], [8.201, 1.453, 12.604], [5.243, 8.92, 11.469], [13.894, 3.318, 4.303], [4.895, 3.211, 4.026], [4.919, 5.182, 7.28], [6.508, 6.157, 3.996], [1.463, 12.168, 9.797]]}}, "run_times": ["melt and quench on a learned NEP in LAMMPS, and an anneal on PET-MAD-S 1.6, 6 runs (100 atoms): 1,222 to 1,445 s each on 4 vCPUs (AMD EPYC).", "r²SCAN+rVV10 relaxation in VASP, 6 runs (100 atoms): 386 to 576 s each on 16 vCPUs (AMD EPYC).", "r²SCAN response to a field in VASP, 4 runs (100 atoms): 955 to 3,408 s each on 16 vCPUs (AMD EPYC, Intel Xeon).", "r²SCAN+rVV10 force constants in VASP, 4 runs (100 atoms): 609 to 1,953 s each on 16 vCPUs (AMD EPYC).", "r²SCAN+rVV10 elastic constants in VASP, 6 runs (100 atoms): 952 to 1,793 s each on 16 vCPUs (AMD EPYC).", "HSE06 levels in VASP, 4 runs (100 atoms): 140 to 211 s each on 16 vCPUs (AMD EPYC, Intel Xeon).", "r²SCAN optical spectrum in VASP, 4 runs (100 atoms): 555 to 1,310 s each on 16 vCPUs (AMD EPYC, Intel Xeon)."]}